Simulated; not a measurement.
{"formula": "AgHg2NpO6", "space_group": "P-1", "property": "band gap", "method": {"name": "HSE06, without phonons or spin–orbit coupling, but for the values that name the coupling", "program": "dft", "known_error": "In our three tests on gaps that end in an empty f level, HSE06 without spin–orbit coupling lay 0 to 1.1 eV above the measured optical gap."}, "notes": ["The change that spin–orbit coupling makes to the gap is from HSE06 made self-consistent with it.", "Coordinates of k are in the reciprocal axes of the conventional cell."], "caution": "The crystal's structure or ground state is in some doubt; see the notes after the results.", "structure": {"cell": {"a": 5.224, "b": 6.087, "c": 6.279, "alpha": 100.22, "beta": 118.83, "gamma": 110.61}, "sites": [["Ag", "1a", 0, 0, 0], ["Hg", "2i", 0.483, 0.1632, 0.7379], ["Np", "1g", 0, 0.5, 0.5], ["O", "2i", 0.0943, 0.8893, 0.7102], ["O", "2i", 0.1235, 0.6344, 0.2697], ["O", "2i", 0.4428, 0.5987, 0.7541]], "relaxed_in": "r²SCAN+rVV10", "starting_structure": "a calculated one from the Alexandria database"}, "values": {"band_gap_eV": 1.73, "gap_type": "indirect", "valence_top_at": "zone-boundary point k = (0, 0, 0.5)", "conduction_bottom_at": "zone-boundary point k = (0, 0.5, −0.5)", "least_direct_gap_eV": 1.79, "least_direct_gap_at": "zone-boundary point k = (0, 0, 0.5)", "band_gap_with_spin_orbit_eV": 1.5, "gap_type_with_spin_orbit": "indirect, but nearly direct", "least_direct_gap_with_spin_orbit_eV": 1.52}, "ground_state": {"method": "r²SCAN+rVV10", "program": "dft", "energy_above_hull_meV_per_atom": 59, "band_gap_eV": 0.27, "band_gap_with_spin_orbit_eV": 0.2, "magnetic_order": "none"}, "notes_on_the_results": {"notes": ["The coupling changes the ground state's gap by at most a third, and on average narrows its direct gaps by under a third of the least one, so the bands are taken not to be inverted by it.", "The remaining notes are on the crystal's structure and ground state.", "The crystal's strongest bonds, judged by their lengths, formed layers before its relaxation, and now form a three-dimensional network."]}, "run_times": {"this_property": ["HSE06 single point with band energies, 2 runs (10 atoms): 38 s (48 k-points, bands at 4 k-points) and 2.7 min (5×5×5 k-mesh, bands at 7 k-points) on 16 vCPUs.", "HSE06 single point (10 atoms, 64 k-points): 44 s on 16 vCPUs (Intel Xeon).", "HSE06+SOC single point (10 atoms, 64 k-points): 4.8 min on 16 vCPUs (AMD EPYC).", "Together these used 2.4 vCPU-hours."]}}